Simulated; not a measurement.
{"formula": "Li2CuFeO4", "space_group": "P2/m", "property": "Bader charges", "method": {"name": "r²SCAN+U (U = 3 eV on Cu and 2.5 eV on Fe), with Bader's analysis of the density", "program": "our DFT code", "known_error": "In our tests on over 100 crystals, our DFT code's and VASP's mean charges of an element differed by 0.01 e in the median, and by about 0.3 e at most, in perchlorates, where our DFT code's match a calculation with all the electrons."}, "notes": ["Sites are numbered by element in the order of the structure's list, and are given only where an element's atoms differ by 0.05 e or more.", "A Bader charge is not an oxidation state: in a salt it's usually smaller, and in an alloy it also counts how the atoms share the space.", "Our own script averages the atoms' charges, and gives any maximum of the density on a bond between two like atoms of a non-metal or metalloid to those atoms.", "The remaining notes are on the crystal's structure and ground state.", "In our tests on ten oxides and oxychlorides of divalent Cu, the gap in r²SCAN with a U missed measured ones by 0.4 eV on average, and was from 1.0 too narrow to 0.4 too wide.", "r²SCAN+U can choose the wrong magnetic order, or give one to a crystal that really has none.", "Where Cu is beyond divalent, the gap and the moments can be false: r²SCAN with a U gave both to LaCuO₃, whose films are paramagnetic metals (Wang et al., arXiv:2504.07369, 2025)."], "caution": "The crystal's structure or ground state is in some doubt; see the notes after the results.", "values": {"mean_charges_e": {"Li": 0.9, "Cu": 1.37, "Fe": 1.88, "O": -1.26}, "charges_of_unlike_sites_e": {"O1": -1.23, "O2": -1.3}, "mean_basin_volumes_Å3": {"Li": 2.9, "Cu": 7.7, "Fe": 7.3, "O": 12.5}}, "structure": {"cell": {"a": 5.039, "b": 2.925, "c": 5.097, "beta": 109.34}, "sites": [["Li", "1a", 0, 0, 0], ["Li", "1e", 0.5, 0.5, 0], ["Cu", "1f", 0, 0.5, 0.5], ["Fe", "1g", 0.5, 0, 0.5], ["O", "2m", 0.2399, 0, 0.7302], ["O", "2n", 0.2548, 0.5, 0.2672]], "relaxed_in": "r²SCAN+U (U = 3 eV on Cu and 2.5 eV on Fe)", "starting_structure": "a calculated one from the Alexandria database"}, "ground_state": {"method": "r²SCAN+U", "program": "our DFT code", "energy_above_hull_meV_per_atom": 25, "magnetic_order": "antiferromagnetic"}, "notes_on_the_results": {"notes": ["The remaining notes are on the crystal's structure and ground state.", "Another structure of this formula, one from the Materials Project in space group I-4m2, lies 6 meV per atom below the crystal."]}, "run_times": {"this_property": ["Our DFT code, r²SCAN+U single point with Bader charges (16 atoms, 280 k-points, spin-polarised): 11 s on 16 vCPUs (AMD EPYC)."]}}